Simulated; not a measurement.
{"formula": "YMn2O5", "space_group": "Pbam", "property": "effective masses", "method": {"name": "r²SCAN+U without spin–orbit coupling or phonons, as the bare bands' conductivity masses, averaged over each edge's carriers at 300 K", "program": "The DFT code and BoltzTraP2 26.3.1"}, "notes": ["A carrier's mass is the harmonic mean over directions.", "The distance to the next band is the least at one k-point, among the states within 0.1 eV of the edge.", "The moments are held in their order, which a real crystal may have lost at 300 K. Another order, even of nearly the same energy, can halve or double a heavy mass.", "Values are capped at 50 mₑ. A heavier mass is only rough, and the interpolation's noise can make it far too light.", "These masses can depend strongly on the U, and with the same U two codes differed by a quarter in one of our tests. Real carriers in such a crystal may hop as small polarons, which are left out.", "The remaining notes are on the crystal's structure and ground state.", "In our tests on oxides, the gap in r²SCAN with a U missed measured ones by 0.5 eV on average, and was about as often too wide as too narrow.", "r²SCAN+U can choose the wrong magnetic order, or give one to a crystal that really has none."], "caution": "Some of these results are doubtful; see the notes after them.", "values": {"electron_mass_mₑ": 4.7, "electron_masses_by_direction_mₑ": {"along c": 1.8, "along b": 23, "along a": 28}, "electron_density_of_states_mass_mₑ": 4.9, "effective_density_of_conduction_states_at_300_K_per_cm3": 2.8e+20, "distance_to_the_next_conduction_band_of_its_spin_eV": 0.0, "hole_mass_mₑ": 6.4, "hole_masses_by_direction_mₑ": {"along c": 4.3, "along a": 4.3, "along b": "over 50"}, "hole_density_of_states_mass_mₑ": 6.8, "effective_density_of_valence_states_at_300_K_per_cm3": 4.4e+20, "distance_to_the_next_valence_band_of_its_spin_eV": 0.0}, "structure": {"cell": {"a": 7.266, "b": 8.49, "c": 5.686}, "sites": [["Y", "4g", 0.1379, 0.3288, 0], ["Mn", "4e", 0, 0, 0.2548], ["Mn", "4h", 0.0873, 0.6507, 0.5], ["O", "4f", 0, 0.5, 0.2713], ["O", "4g", 0.1624, 0.056, 0], ["O", "4h", 0.1512, 0.0675, 0.5], ["O", "8i", 0.1053, 0.794, 0.2428]], "relaxed_in": "r²SCAN+U (U = 1.7 eV on Mn)", "starting_structure": "a calculated one from the Materials Project"}, "ground_state": {"method": "r²SCAN+U", "program": "dft", "energy_above_hull_meV_per_atom": 0, "magnetic_order": "antiferromagnetic"}, "notes_on_the_results": {"notes": ["Holes: 4.28 mₑ along c, 4.28 along a and 430 along b, with a harmonic mean of 6.39. Their density-of-states mass, with all bands and valleys, is 6.77 mₑ. At the edge's own wavevector, the next band of its spin lies 0.11 eV lower. Among the states within 0.1 eV of the edge, that vertical distance falls to zero.", "The gap of these bands, 1.77 eV, is well under HSE06's, 3.08, but HSE06 can overstate the gaps of such compounds, so either may be the nearer.", "The magnetic cell is twice as large as the crystal's primitive cell. That folds the bands, so the next band can be the same one, brought from another wavevector."], "on_the_method": {"known_error": "We have no test on magnets or on bands as narrow as its electrons' and holes', whose masses depend strongly on the functional and the U, and whose real carriers often hop as small polarons."}}, "run_times": {"this_property": ["r²SCAN+U single point with band energies, 8 runs (64 atoms, 64 k-points, spin-polarised): from 69 s (bands at 1 k-point) to 7.8 min (bands at 160 k-points) on 16 vCPUs (AMD EPYC), summing to 42 min.", "BoltzTraP2, band interpolation and Boltzmann transport (64 atoms, 20 bands, 230 irreducible k-points): 4 s on 4 vCPUs (AMD EPYC).", "Together these used 11 vCPU-hours."]}}